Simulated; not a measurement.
{"formula": "CuNbN2", "space_group": "R-3m", "property": "Seebeck coefficient against doping and temperature", "of": {"carriers": "holes"}, "method": {"name": "Boltzmann equation at a constant relaxation time, on r²SCAN's bands with spin–orbit coupling", "program": "The DFT code and BoltzTraP2 26.3.1", "known_error": "In our tests on 18 doped crystals with gaps under 1 eV in r²SCAN, it missed 76 measured coefficients by 24 μV/K in the median, and nine in ten by under 100."}, "notes": ["BoltzTraP2 interpolated the bands from 225 k-points that symmetry leaves distinct, and misses further points near the edges by about 1 meV.", "Each mass is that of one parabolic band with as many holes and the same conductivity or Seebeck coefficient. Those are of the holes alone, and count the undoped crystal's own among them.", "The values without an axis are for grains of all orientations side by side.", "While one sign of carrier conducts, the coefficient depends on how the relaxation time changes with energy, and not on its length. The second set of values has scattering in proportion to the density of states, which in doped crystals missed measurements by more, nearly always falling short, and sometimes had the wrong sign.", "Doping only moves the Fermi level in the static crystal's bands, which is crude at 10²¹ per cm³. Phonon drag and polarons are left out, and whether the crystal can be so doped or so heated isn't calculated."], "caution": "Some of these results are doubtful; see the notes after them.", "values": {"net_doping_per_cm3": [1e+18, 1e+19, 1e+20, 1e+21], "seebeck_coefficient_microvolt_per_K": {"300 K": [358, 183, 73, 78], "600 K": [274, 304, 167, 128], "900 K": [4, 214, 264, 169]}, "seebeck_coefficient_with_scattering_by_density_of_states_microvolt_per_K": {"300 K": [283, 108, 32, -59], "600 K": [321, 202, 64, -45], "900 K": [164, 211, 115, -9]}, "seebeck_coefficient_by_axis_microvolt_per_K": {"a": {"300 K": [356, 181, 71, 68], "600 K": [289, 297, 157, 117], "900 K": [11, 213, 250, 161]}, "c": {"300 K": [366, 191, 81, 99], "600 K": [220, 330, 202, 150], "900 K": [-18, 219, 304, 186]}}, "conductivity_over_relaxation_time_1e18_per_ohm_m_s": {"300 K": [0.09, 0.86, 7.3, 46], "600 K": [0.12, 0.75, 6.5, 40], "900 K": [0.73, 0.9, 5.0, 34]}, "conductivity_over_relaxation_time_by_axis_1e18_per_ohm_m_s": {"a": {"300 K": [0.11, 1.1, 8.7, 47], "600 K": [0.14, 0.9, 7.5, 41], "900 K": [0.8, 1.0, 5.5, 35]}, "c": {"300 K": [0.048, 0.47, 4.5, 46], "600 K": [0.078, 0.46, 4.4, 39], "900 K": [0.58, 0.68, 3.8, 32]}}, "undoped_seebeck_coefficient_microvolt_per_K": {"300 K": -3, "600 K": -10, "900 K": -27}, "undoped_seebeck_coefficient_with_scattering_by_density_of_states_microvolt_per_K": {"300 K": 511, "600 K": 256, "900 K": 151}, "undoped_seebeck_coefficient_by_axis_microvolt_per_K": {"a": {"300 K": 69, "600 K": 24, "900 K": -19}, "c": {"300 K": -238, "600 K": -112, "900 K": -50}}, "undoped_conductivity_over_relaxation_time_1e18_per_ohm_m_s": {"300 K": 0.00051, "600 K": 0.091, "900 K": 0.73}, "undoped_conductivity_over_relaxation_time_by_axis_1e18_per_ohm_m_s": {"a": {"300 K": 0.00059, "600 K": 0.1, "900 K": 0.8}, "c": {"300 K": 0.00036, "600 K": 0.067, "900 K": 0.58}}, "undoped_carriers_of_each_sign_per_cm3": {"300 K": 3000000000000000.0, "600 K": 6.3e+17, "900 K": 6.5e+18}, "fermi_level_below_the_valence_band_top_eV": {"300 K": [-0.04, 0.04, 0.17, 0.38], "600 K": [-0.13, -0.02, 0.14, 0.34], "900 K": [-0.16, -0.11, 0.06, 0.29]}, "conductivity_mass_in_electron_masses": {"300 K": [0.31, 0.33, 0.39, 0.61], "600 K": [0.37, 0.38, 0.44, 0.7], "900 K": [0.51, 0.52, 0.57, 0.83]}, "seebeck_mass_in_electron_masses": {"300 K": [0.35, 0.38, 0.54, 2.7], "600 K": [0.52, 0.54, 0.77, 2.4], "900 K": [0.97, 0.99, 1.2, 2.4]}, "highest_power_factor_over_relaxation_time_1e10_W_per_m_K2_s": {"300 K": 28, "600 K": 65, "900 K": 97}, "doping_at_that_power_factor_per_cm3": {"300 K": 1e+21, "600 K": 1e+21, "900 K": 1e+21}, "seebeck_coefficient_at_that_power_factor_microvolt_per_K": {"300 K": 78, "600 K": 128, "900 K": 169}, "with_a_coefficient_of_at_least_100_microvolt_per_K": {"highest_power_factor_over_relaxation_time_1e10_W_per_m_K2_s": {"300 K": 3.9}, "doping_at_that_power_factor_per_cm3": {"300 K": 5e+19}, "seebeck_coefficient_at_that_power_factor_microvolt_per_K": {"300 K": 100}}, "gap_of_these_bands_eV": 0.42}, "structure": {"cell": {"a": 3.145, "c": 17.35}, "sites": [["Cu", "3a", 0, 0, 0], ["Nb", "3b", 0, 0, 0.5], ["N", "6c", 0, 0, 0.1058]], "relaxed_in": "r²SCAN", "starting_structure": "a calculated one from the Materials Cloud three-dimensional crystals database, as copied in the data set Massive Atomic Diversity"}, "ground_state": {"method": "r²SCAN", "program": "dft", "energy_above_hull_meV_per_atom": 137, "magnetic_order": "none"}, "notes_on_the_results": {"notes": ["The undoped crystal's own electrons and holes change the coefficient by 10 μV/K or more up to 10¹⁸ per cm³ at 600 K and up to 10¹⁹ at 900 K, and the second set's often at heavier doping and lower temperature too. Those values hang on the gap, and on giving electrons and holes the same relaxation time. r²SCAN usually makes a gap too narrow. HSE06 gives these bands a gap of 1.12 eV.", "The bands have a gap of 0.42 eV, against a gap of 0.46 eV without spin–orbit coupling.", "Within 0.3 eV of their top, the valence bands have maxima at the zone-boundary point k = (0, 0, 1.5) (one valley) and at the zone-boundary point k = (0, 0, 1.5) (one valley, 0.08 eV lower). Here k is in the reciprocal axes of the conventional cell. Valleys with a barrier of under 15 meV between them count as one.", "The undoped values hang on the gap, and the coefficient above all on the assumption that electrons and holes have the same relaxation time. At 300, 600 and 900 K the two sets disagree even in its sign, so the bands alone don't settle it. At 300 K they hold only for a perfect crystal, since a real one's defects can outnumber so few carriers.", "The highest power factor is sought among the dopings of 10¹⁷ to 10²¹ per cm³ that give the coefficient the carriers' own sign, and leave the Fermi level within 0.5 eV of the gap. At 300, 600 and 900 K it is still rising at one of those limits. At 300 K its coefficient is under 100 μV/K in size, so the carriers' own conduction of heat would leave a poor thermoelectric.", "The remaining notes are on the crystal's structure and ground state.", "In r²SCAN, a gap as narrow as this crystal's is often half the real one, or less."]}, "run_times": {"this_property": ["r²SCAN+SOC single point with band energies, 3 runs (4 atoms, 400 k-points): from 9 s (bands at 98 k-points) to 14 s (bands at 115 k-points) on 4 vCPUs, summing to 32 s.", "BoltzTraP2, band interpolation and Boltzmann transport (4 atoms, 6 bands, 225 irreducible k-points): 9 s on 4 vCPUs (Intel Xeon).", "BoltzTraP2, band interpolation and search for valleys (4 atoms, 6 bands, 225 irreducible k-points): 6 s on 4 vCPUs (Intel Xeon).", "Together these used 3.1 vCPU-minutes."]}}